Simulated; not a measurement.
{"series": "A free film of a compound in the phase wurtzite (P6₃mc) with (10-10) faces, 7 layers of cations thick, at its crystal's own lattice, bare", "what_changes": "the compound", "about": "These values are gathered from the members' own records, and the series may have further members that aren't given here. A pair of members is compared in the methods that have both. The methods disagree on it if two put it in opposite orders, each by more than any stated margin, and it's otherwise too close to tell if one is within that margin. Signs are counted likewise. A percentage is null where the mean size is within the margin. Agreement between methods doesn't show that they're right.", "quantities": [{"quantity": "the mean surface energy of its two faces, in J/m²", "methods_and_checks": ["Single points, in VASP unless another code is named, on r²SCAN+rVV10 structures that the learned potential PET-MAD searched, at 0 K with static nuclei. One-shot HSE06 is HSE06's energy and levels on r²SCAN+rVV10's orbitals, without self-consistency. r²SCAN+rVV10's bare surface energies, as means over Wulff shapes, against 17 measured on oxides, nearly all by calorimetry on powders: 28% off on average (our mark is 25%), and 7 are too large in size; the changes between them are 79% off (mark 50%), and 37 of 49 go the right way. This missed our marks. The measurements disagree too: monoclinic ZrO2 has 3.45 J/m² by its heat of solution (Radha et al., 2009), and 1.93 by that of adsorbing water (Drazin and Castro, 2015). r²SCAN+rVV10's shifts of the outer atoms, against 18 from diffraction on TiO2, Al2O3, MgO and ZnO: 64% off on average (our mark is 40%), and 12 are too large in size; 16 of 18 have the right sign. This missed our marks. A search with twice the effort, from another seed, found a lower form, by over 0.02 J/m², in 0 of 40 bare films that keep their phase. The largest gain was 0.00 J/m², or 0% of their mean surface energy. The records give the forms so found, but a film with no such start may have missed as much."], "members": [{"member": "AlN", "r²SCAN+rVV10": 2.643, "r²SCAN": 2.448, "PBEsol": 2.354, "LDA": 2.464, "one-shot HSE06": 2.365}, {"member": "GaN", "r²SCAN+rVV10": 2.096, "r²SCAN": 1.877, "PBEsol": 1.771, "LDA": 1.911, "one-shot HSE06": 1.793}], "agreement": {"margin": 0.02, "all methods": {"on_each_member's_sign": {"agree": 2, "disagree": 0}, "on_each_pair's_order": {"agree": 1, "disagree": 0}}, "r²SCAN against r²SCAN+rVV10": {"on_each_member's_sign": {"agree": 2, "disagree": 0}, "on_each_pair's_order": {"agree": 1, "disagree": 0}, "mean_difference": -0.207, "mean_absolute_difference_as_percent_of_the_mean_size": 8.7, "mean_absolute_difference_in_changes_between_members_as_percent_of_their_mean_size": 4.4}, "PBEsol against r²SCAN+rVV10": {"on_each_member's_sign": {"agree": 2, "disagree": 0}, "on_each_pair's_order": {"agree": 1, "disagree": 0}, "mean_difference": -0.307, "mean_absolute_difference_as_percent_of_the_mean_size": 13.0, "mean_absolute_difference_in_changes_between_members_as_percent_of_their_mean_size": 6.6}, "LDA against r²SCAN+rVV10": {"on_each_member's_sign": {"agree": 2, "disagree": 0}, "on_each_pair's_order": {"agree": 1, "disagree": 0}, "mean_difference": -0.182, "mean_absolute_difference_as_percent_of_the_mean_size": 7.7, "mean_absolute_difference_in_changes_between_members_as_percent_of_their_mean_size": 1.1}, "one-shot HSE06 against r²SCAN+rVV10": {"on_each_member's_sign": {"agree": 2, "disagree": 0}, "on_each_pair's_order": {"agree": 1, "disagree": 0}, "mean_difference": -0.29, "mean_absolute_difference_as_percent_of_the_mean_size": 12.3, "mean_absolute_difference_in_changes_between_members_as_percent_of_their_mean_size": 4.6}}}, {"quantity": "the film's energy over the compound's usual crystal, in meV per cation", "methods_and_checks": ["Single points, in VASP unless another code is named, on r²SCAN+rVV10 structures that the learned potential PET-MAD searched, at 0 K with static nuclei. One-shot HSE06 is HSE06's energy and levels on r²SCAN+rVV10's orbitals, without self-consistency. r²SCAN+rVV10's bare surface energies, as means over Wulff shapes, against 17 measured on oxides, nearly all by calorimetry on powders: 28% off on average (our mark is 25%), and 7 are too large in size; the changes between them are 79% off (mark 50%), and 37 of 49 go the right way. This missed our marks. The measurements disagree too: monoclinic ZrO2 has 3.45 J/m² by its heat of solution (Radha et al., 2009), and 1.93 by that of adsorbing water (Drazin and Castro, 2015). r²SCAN+rVV10's shifts of the outer atoms, against 18 from diffraction on TiO2, Al2O3, MgO and ZnO: 64% off on average (our mark is 40%), and 12 are too large in size; 16 of 18 have the right sign. This missed our marks. A search with twice the effort, from another seed, found a lower form, by over 0.02 J/m², in 0 of 40 bare films that keep their phase. The largest gain was 0.00 J/m², or 0% of their mean surface energy. The records give the forms so found, but a film with no such start may have missed as much."], "members": [{"member": "AlN", "r²SCAN+rVV10": 363.3, "r²SCAN": 336.4, "PBEsol": 323.6, "LDA": 338.7, "one-shot HSE06": 325.0}, {"member": "GaN", "r²SCAN+rVV10": 308.8, "r²SCAN": 276.5, "PBEsol": 261.0, "LDA": 281.5, "one-shot HSE06": 264.1}], "agreement": {"margin": 3.0, "all methods": {"on_each_member's_sign": {"agree": 2, "disagree": 0}, "on_each_pair's_order": {"agree": 1, "disagree": 0}}, "r²SCAN against r²SCAN+rVV10": {"on_each_member's_sign": {"agree": 2, "disagree": 0}, "on_each_pair's_order": {"agree": 1, "disagree": 0}, "mean_difference": -29.6, "mean_absolute_difference_as_percent_of_the_mean_size": 8.8, "mean_absolute_difference_in_changes_between_members_as_percent_of_their_mean_size": 9.9}, "PBEsol against r²SCAN+rVV10": {"on_each_member's_sign": {"agree": 2, "disagree": 0}, "on_each_pair's_order": {"agree": 1, "disagree": 0}, "mean_difference": -43.8, "mean_absolute_difference_as_percent_of_the_mean_size": 13.0, "mean_absolute_difference_in_changes_between_members_as_percent_of_their_mean_size": 14.9}, "LDA against r²SCAN+rVV10": {"on_each_member's_sign": {"agree": 2, "disagree": 0}, "on_each_pair's_order": {"agree": 1, "disagree": 0}, "mean_difference": -26.0, "mean_absolute_difference_as_percent_of_the_mean_size": 7.7, "mean_absolute_difference_in_changes_between_members_as_percent_of_their_mean_size": 5.0}, "one-shot HSE06 against r²SCAN+rVV10": {"on_each_member's_sign": {"agree": 2, "disagree": 0}, "on_each_pair's_order": {"agree": 1, "disagree": 0}, "mean_difference": -41.5, "mean_absolute_difference_as_percent_of_the_mean_size": 12.3, "mean_absolute_difference_in_changes_between_members_as_percent_of_their_mean_size": 11.7}}}, {"quantity": "the film's gap, in eV", "methods_and_checks": ["Single points, in VASP unless another code is named, on r²SCAN+rVV10 structures that the learned potential PET-MAD searched, at 0 K with static nuclei. One-shot HSE06 is HSE06's energy and levels on r²SCAN+rVV10's orbitals, without self-consistency. The crystals' ionisation energies in HSE06, one-shot or self-consistent, against 9 from photoemission on oxides and GaN: 7% off on average (our mark is 10%), and 3 are too large in size; the changes between them are 71% off (mark 50%), and 24 of 27 go the right way. This missed our marks. A search with twice the effort, from another seed, found a lower form, by over 0.02 J/m², in 0 of 40 bare films that keep their phase. The largest gain was 0.00 J/m², or 0% of their mean surface energy. The records give the forms so found, but a film with no such start may have missed as much. One-shot gaps are wider than self-consistent ones by 10% in TiO2, 32% in CeO2, and within 5% of them in our other compounds that had both."], "members": [{"member": "AlN", "r²SCAN+rVV10": 3.22, "one-shot HSE06": 3.99}, {"member": "GaN", "r²SCAN+rVV10": 2.0, "one-shot HSE06": 2.9}], "agreement": {"margin": 0.05, "one-shot HSE06 against r²SCAN+rVV10": {"on_each_member's_sign": {"agree": 2, "disagree": 0}, "on_each_pair's_order": {"agree": 1, "disagree": 0}, "mean_difference": 0.835, "mean_absolute_difference_as_percent_of_the_mean_size": 32.0, "mean_absolute_difference_in_changes_between_members_as_percent_of_their_mean_size": 10.7}}}, {"quantity": "the crystal's ionisation energy through the film's faces, as their mean, in eV", "methods_and_checks": ["Single points, in VASP unless another code is named, on r²SCAN+rVV10 structures that the learned potential PET-MAD searched, at 0 K with static nuclei. One-shot HSE06 is HSE06's energy and levels on r²SCAN+rVV10's orbitals, without self-consistency. The crystals' ionisation energies in HSE06, one-shot or self-consistent, against 9 from photoemission on oxides and GaN: 7% off on average (our mark is 10%), and 3 are too large in size; the changes between them are 71% off (mark 50%), and 24 of 27 go the right way. This missed our marks. A search with twice the effort, from another seed, found a lower form, by over 0.02 J/m², in 0 of 40 bare films that keep their phase. The largest gain was 0.00 J/m², or 0% of their mean surface energy. The records give the forms so found, but a film with no such start may have missed as much. One-shot gaps are wider than self-consistent ones by 10% in TiO2, 32% in CeO2, and within 5% of them in our other compounds that had both."], "members": [{"member": "AlN", "r²SCAN+rVV10": 6.25, "one-shot HSE06": 6.81}, {"member": "GaN", "r²SCAN+rVV10": 6.05, "one-shot HSE06": 6.59}], "agreement": {"margin": 0.05, "one-shot HSE06 against r²SCAN+rVV10": {"on_each_member's_sign": {"agree": 2, "disagree": 0}, "on_each_pair's_order": {"agree": 1, "disagree": 0}, "mean_difference": 0.55, "mean_absolute_difference_as_percent_of_the_mean_size": 8.9, "mean_absolute_difference_in_changes_between_members_as_percent_of_their_mean_size": 10.0}}}, {"quantity": "the mean surface stress, in N/m", "methods_and_checks": ["Single points, in VASP unless another code is named, on r²SCAN+rVV10 structures that the learned potential PET-MAD searched, at 0 K with static nuclei. One-shot HSE06 is HSE06's energy and levels on r²SCAN+rVV10's orbitals, without self-consistency. It hasn't been checked against measurements. A search with twice the effort, from another seed, found a lower form, by over 0.02 J/m², in 0 of 40 bare films that keep their phase. The largest gain was 0.00 J/m², or 0% of their mean surface energy. The records give the forms so found, but a film with no such start may have missed as much."], "members": [{"member": "AlN", "r²SCAN+rVV10": -1.89}, {"member": "GaN", "r²SCAN+rVV10": -1.67}]}, {"quantity": "the polar shift in the film's middle, as a percentage of the crystal's", "methods_and_checks": ["Single points, in VASP unless another code is named, on r²SCAN+rVV10 structures that the learned potential PET-MAD searched, at 0 K with static nuclei. One-shot HSE06 is HSE06's energy and levels on r²SCAN+rVV10's orbitals, without self-consistency. It hasn't been checked against measurements. A search with twice the effort, from another seed, found a lower form, by over 0.02 J/m², in 0 of 40 bare films that keep their phase. The largest gain was 0.00 J/m², or 0% of their mean surface energy. The records give the forms so found, but a film with no such start may have missed as much."], "members": [{"member": "AlN", "r²SCAN+rVV10": 100.0}, {"member": "GaN", "r²SCAN+rVV10": 100.0}]}]}